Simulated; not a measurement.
{"formula": "MgCu3Al9", "space_group": "C2/m", "property": "relaxed structure and formation energy", "method": {"name": "r²SCAN", "program": "dft", "known_error": "On alloys and other crystals with few anions or none in our tests, it missed measured formation enthalpies by 0.05 eV per atom and volumes by 1.5% on average. Its competing phases and elements may have used any of our builds. Put on one zero, their energies agreed within 0.13 meV per atom in nine of ten, but about one magnetic run in fifty ended in another state."}, "notes": ["A learned potential took the relaxation's first steps, and DFT finished it. No distortion of lower symmetry was looked for, except any that an order of spins or orbitals brings, so the crystal may be unstable against one.", "The hull is built from a list of measured and predicted phases of these elements, in the same method. Most of those were relaxed by a learned potential and then loosely by DFT, which in a few left the potential's cell as it was.", "In our tests the cohesive energies of 22 transition metals missed by 0.4 eV per atom on average, and a compound carries its elements' errors in proportion.", "The states at the Fermi level are averaged over about 0.1 eV.", "A label such as Cu1 counts that element's sites, in the structure's order.", "The formation energy is relative to hcp Mg, fcc Cu and fcc Al.", "Our list of phases has no other structure of this formula, so none was compared."], "structure": {"cell": {"a": 4.95, "b": 12.744, "c": 6.765, "beta": 110.29}, "sites": [["Mg", "2a", 0, 0, 0], ["Cu", "2d", 0, 0.5, 0.5], ["Cu", "4e", 0.25, 0.25, 0], ["Al", "2c", 0, 0, 0.5], ["Al", "8j", 0.0992, 0.3908, 0.211], ["Al", "8j", 0.1674, 0.1787, 0.3439]], "relaxed_in": "r²SCAN", "before_relaxation": {"source": "a calculated one from the Alexandria database", "space_group": "C2/m", "cell": {"a": 5.027, "b": 12.864, "c": 6.852, "beta": 111.17}, "sites": [["Mg", "2a", 0, 0, 0], ["Cu", "2d", 0, 0.5, 0.5], ["Cu", "4e", 0.25, 0.25, 0], ["Al", "2c", 0, 0, 0.5], ["Al", "8j", 0.0979, 0.3907, 0.2114], ["Al", "8j", 0.1693, 0.1782, 0.3436]]}}, "values": {"formation_energy_eV_per_atom": -0.073, "energy_above_hull_meV_per_atom": 84, "cohesive_energy_eV_per_atom": 3.59, "band_gap_eV": 0.0, "states_at_fermi_level_per_eV_per_atom": 0.32, "unenhanced_sommerfeld_coefficient_mJ_per_K2_per_mol_of_atoms": 0.76, "density_g_per_cm3": 3.8, "volume_Å3_per_atom": 15.4, "magnetic_order": "none", "dimensions_of_bonding": 3, "is_polar": false, "nearest_neighbours_Å": {"Cu–Al": 2.47, "Cu–Cu": 2.47, "Mg–Al": 3.14}, "neighbours": {"Mg": "14 Al (8 at 3.14, 4 at 3.15 and 2 at 3.38 Å) and 6 Cu (4 at 3.42 and 2 at 3.43 Å)", "Cu1": "10 Al (2 at 2.47, 4 at 2.58 and 4 at 2.79 Å) and 2 Mg at 3.43 Å [icosahedron]", "Cu2": "2 Cu at 2.47 Å, 8 Al (4 at 2.56, 2 at 2.66 and 2 at 2.68 Å) and 2 Mg at 3.42 Å [distorted icosahedron]", "Al1": "2 Cu at 2.47 Å, 8 Al (4 at 2.65 and 4 at 2.76 Å) and 2 Mg at 3.38 Å [icosahedron]", "Al2": "3 Cu (2 at 2.56 and 1 at 2.58 Å), 7 Al at 2.65 to 2.96 Å and 2 Mg at 3.14 Å [distorted icosahedron]", "Al3": "3 Cu (1 at 2.66, 1 at 2.68 and 1 at 2.79 Å), 10 Al at 2.69 to 3.24 Å and 1 Mg at 3.15 Å"}, "lowest_mixture_of_other_formulas": [{"formula": "CuAl2", "space_group": "Fm-3m", "share_of_atoms": 0.462, "formation_energy_eV_per_atom": -0.211, "structure_is_from": "the Materials Project"}, {"formula": "MgCuAl2", "space_group": "Cmcm", "share_of_atoms": 0.308, "formation_energy_eV_per_atom": -0.192, "structure_is_from": "the Materials Project"}, {"formula": "Al", "share_of_atoms": 0.231}], "energy_above_that_mixture_meV_per_atom": 84}, "notes_on_the_results": {"notes": ["No moments survive from a start with parallel spins."]}, "run_times": {"relaxation_and_ground_state": ["The learned potential PET-MAD, first guess at the structure, which DFT may not use (13 atoms): 16 s on 4 vCPUs (AMD EPYC).", "r²SCAN single point, 2 runs (13 atoms): 11 s (192 k-points, light settings) and 14 s (48 k-points, spin-polarised) on 4 vCPUs (AMD EPYC).", "r²SCAN single point (13 atoms, 192 k-points, spin-polarised, light settings): 8 s on 16 vCPUs (AMD EPYC).", "r²SCAN relaxation, 2 runs (13 atoms): 18 s (240 k-points, 7 steps) and 18 s (450 k-points, 6 steps) on 16 vCPUs (AMD EPYC).", "r²SCAN single point with band energies (13 atoms, 240 k-points, bands at 338 k-points): 14 s on 16 vCPUs (AMD EPYC).", "Together these used 18 vCPU-minutes."]}}